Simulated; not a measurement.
{"formula": "SrBiO3", "space_group": "P2_1/c", "property": "refractive index and optical absorption", "method": {"name": "r²SCAN by independent particles, moved to HSE06's gap, without excitons, local fields, phonons or spin–orbit coupling", "program": "dft", "known_error": "In our tests on 54 crystals with direct gaps over 1.2 eV, it missed the refractive index measured below the gap by 3% on average, while Abbe numbers were about a quarter too high, and absorption near the edge was often only half the measured."}, "notes": ["The onsets share the error of HSE06's gap. In our tests on 150 semiconductors to which it gave 1 to 4 eV, HSE06 missed the measured gap by 0.3 eV on average, and was up to about 1 eV too narrow in ionic ones.", "Coordinates of k are in the reciprocal axes of the conventional cell.", "The remaining notes are on the crystal's structure and ground state.", "With spin–orbit coupling a gap in r²SCAN is usually too narrow, so it needn't be nearer the real one than the gap without."], "caution": "Some of these results are doubtful; see the notes after them.", "values": {"refractive_index_at_long_wavelengths": 2.5, "electronic_permittivity": 6.23, "refractive_index_at_589_nm": 4.59, "refractive_index_at_589_nm_by_polarisation": {"at 14° from c": 4.32, "along b": 4.79, "at 49° from a": 4.73}, "birefringence_at_long_wavelengths": 0.054, "birefringence_at_589_nm": 0.474, "abbe_number": null, "onset_of_direct_absorption_at_1_per_μm_eV": 2.02, "onset_above_band_gap_eV": 0.83, "onset_of_direct_absorption_at_10_per_μm_eV": 2.07, "direct_absorption_at_589_nm_per_μm": 20, "efficiency_of_an_ideal_solar_cell_0.5_μm_thick_by_direct_absorption_percent": 11.3}, "structure": {"cell": {"a": 5.948, "b": 6.128, "c": 10.362, "beta": 124.94}, "sites": [["Sr", "4e", 0.2365, 0.0502, 0.7507], ["Bi", "2a", 0, 0, 0], ["Bi", "2d", 0.5, 0, 0.5], ["O", "4e", 0.1298, 0.2154, 0.4413], ["O", "4e", 0.2344, 0.6932, 0.4476], ["O", "4e", 0.3419, 0.0417, 0.2376]], "relaxed_in": "r²SCAN", "starting_structure": "a measured one from the Crystallography Open Database"}, "ground_state": {"method": "r²SCAN", "program": "dft", "energy_above_hull_meV_per_atom": 0, "magnetic_order": "none"}, "notes_on_the_results": {"notes": ["Every transition is moved up by 0.59 eV, which makes the least direct gap 2.02 eV, as in HSE06. The band gap in HSE06 is 1.19 eV, and without phonons nothing is absorbed between the two.", "The transition across r²SCAN's least direct gap, at the zone-boundary point k = (0.5, 0, 0), is allowed: its Kane energy 2|p|²/m is 1.6 eV, as a mean over polarisations. Another strong transition lies only 0.13 eV higher, and isn't counted.", "The polarisations' onsets lie close together: their spread, from where one reaches 1 per μm to where all do, is 0.03 eV.", "Up to 9 eV, the mean ε₂, smoothed, has peaks of 14 at 2.2 eV, 3.5 at 4.1 eV, 5.1 at 5.6 eV and 5.7 at 7.1 eV.", "Light of 589 nm lies above the direct gap, so the index there is the real part of a complex one, which we haven't tested and which can change fast with the wavelength. The mean index doesn't rise from 656 nm to 486, where it is 3.28 and 1.41, so it has no Abbe number.", "Sunlight (AM1.5G) offers 40.3 mA/cm² above the band gap of 1.19 eV, of which a film 500 nm thick on a mirror, with no reflection at its front, absorbs 14.0. With only the radiative loss of a perfect absorber with that gap, a film's efficiency would be 11.3%. That counts only direct absorption. With so indirect a gap a real film also absorbs with a phonon's help, as silicon does, and could be far more efficient.", "Spin–orbit coupling, which is left out, narrows the least direct gap by 0.11 eV, and may move the onsets by as much.", "The remaining notes are on the crystal's structure and ground state.", "Learned potentials relaxed some other structures of this formula and put them higher, and DFT didn't calculate them, so one may still be lower.", "At its size, the gap in r²SCAN is typically 20 to 40% too narrow, by our tests, and can be under half the real one."]}, "run_times": {"this_property": ["HSE06 single point with band energies (20 atoms, 60 k-points, bands at 6 k-points): 9.9 min on 16 vCPUs (Intel Xeon).", "r²SCAN single point with independent-particle optics, 2 runs (20 atoms, 96 k-points): 21 s (1 k-point for the optics, 47 empty bands) and 3.2 min (85 empty bands) on 16 vCPUs.", "Together these used 3.6 vCPU-hours."]}}